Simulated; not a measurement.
{"formula": "NaPbBrF2", "space_group": "P4mm", "property": "Bader charges", "method": {"name": "r²SCAN, with Bader's analysis of the density", "program": "our DFT code", "known_error": "In our tests on over 100 crystals, our DFT code's and VASP's mean charges of an element differed by 0.01 e in the median, and by about 0.3 e at most, in perchlorates, where our DFT code's match a calculation with all the electrons."}, "notes": ["A Bader charge is not an oxidation state: in a salt it's usually smaller, and in an alloy it also counts how the atoms share the space.", "Our own script averages the atoms' charges, and gives any maximum of the density on a bond between two like atoms of a non-metal or metalloid to those atoms.", "The values leave out spin–orbit coupling.", "The remaining notes are on the crystal's structure and ground state.", "Without spin–orbit coupling, the gap in r²SCAN of a halide of Tl or Pb is typically about 10% too narrow.", "With spin–orbit coupling a gap in r²SCAN is usually too narrow, so it needn't be nearer the real one than the gap without."], "structure": {"cell": {"a": 4.114, "c": 6.664}, "sites": [["Na", "1a", 0, 0, 0], ["Pb", "1b", 0.5, 0.5, 0.3343], ["Br", "1a", 0, 0, 0.571], ["F", "2c", 0.5, 0, 0.1372]], "relaxed_in": "r²SCAN", "starting_structure": "a calculated one from the Alexandria database"}, "values": {"mean_charges_e": {"Na": 0.9, "Pb": 1.48, "Br": -0.73, "F": -0.82}, "mean_basin_volumes_Å3": {"Na": 9.2, "Pb": 22.6, "Br": 41.0, "F": 16.1}}, "ground_state": {"method": "r²SCAN", "program": "our DFT code", "energy_above_hull_meV_per_atom": 11, "magnetic_order": "none"}, "notes_on_the_results": {"notes": ["The basins leave out 7% of the cell, where the density is under 0.001 electrons per bohr³."]}, "run_times": {"this_property": ["Our DFT code, r²SCAN single point with Bader charges (5 atoms, 384 k-points): 10 s on 4 vCPUs (Intel Xeon)."]}}